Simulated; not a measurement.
{"formula": "WS2", "space_group": "R3m", "property": "point defect", "of": {"defect": "Nb on W's site"}, "method": {"name": "DD-RSH-CAM supercell at one k-point, with the atoms held where r²SCAN+rVV10 left them after a search in PBEsol, and corrected for its size", "program": "VASP 6.6.1, with our DFT code for the band gap and the permittivities, and pydefect 0.10.1 for the correction", "known_error": "Four deep acceptors' levels were 0.4 to 1.2 eV deeper than measured."}, "notes": ["Charges from +1 to −1 were calculated, in a supercell of 48 atoms whose images lie 9.6 Å apart. There, at one mean-value k-point, away from Γ, VASP relaxed eight defect structures with PBEsol, and then, with r²SCAN+rVV10, the best at each charge that the defect held. A relaxation stops, often at its first step in the second functional, once it is predicted to gain under 4 meV more in the first or 8 meV in the second, and that gain is counted. One that runs out of steps may have up to 50 meV left. The size correction (after Kumagai and Oba) uses a static permittivity of 5.5 to 13.4 by axis.", "Where Nb has a partly filled d or f shell, its levels are less sure, since its structures and spins are r²SCAN's, and a hybrid too can misplace such a shell.", "Only the nearest neighbours are listed, so longer bonds may be left out.", "A shallow level's depth isn't the hybrid's own, since the model takes its mass and permittivity from the study in r²SCAN.", "The remaining notes are on the crystal's structure and ground state.", "The gap in r²SCAN+rVV10 is typically 20 to 30% too narrow, by our tests.", "With spin–orbit coupling a gap in r²SCAN+rVV10 is usually too narrow, so it needn't be nearer the real one than the gap without."], "structure": {"cell": {"a": 3.172, "c": 18.714}, "sites": [["W", "3a", 0, 0, 0], ["S", "3a", 0, 0, 0.2499], ["S", "3a", 0, 0, 0.4168]], "relaxed_in": "r²SCAN+rVV10", "starting_structure": "a measured one from the Crystallography Open Database"}, "values": {"host_band_gap_eV": 1.63, "stable_charges": [0, -1], "transition_levels": [{"charges": "0/-1", "above_valence_band_eV": 0.09, "below_conduction_band_eV": 1.54, "kind": "shallow acceptor"}]}, "ground_state": {"method": "r²SCAN+rVV10", "program": "our DFT code", "energy_above_hull_meV_per_atom": 0, "magnetic_order": "none"}, "notes_on_the_results": {"notes": ["VASP then ran DD-RSH-CAM on two of the defect's structures and on the perfect cell, with the atoms held. Those are the states that were stable in r²SCAN or might become so, and the hybrid hasn't tested any other charge. The valence-band top is the perfect cell's highest level, moved by r²SCAN's step from its k-point to the true top, and the gap of 1.6 eV is DD-RSH-CAM's by our DFT code. These values leave out spin–orbit coupling, which narrows the ground state's gap by 0.13 eV. DD-RSH-CAM's share of exact exchange falls from 100% at short range to 9% at long range, which is the inverse of the crystal's electronic permittivity, and is half way between at 0.3 Å. Where a band edge is made of d levels whose shell isn't full, DD-RSH-CAM's gap can be far too wide: by 1 to 3 eV in the monoxides from MnO to NiO (Liu et al., 2020, J. Phys.: Condens. Matter 32, 015502). In our tests it is 0.7 eV too wide in TiO₂, whose shell is empty, and in LiCoO₂, whose cobalt has no moment, it is 6.5 eV where HSE06 gives 4.2.", "As the Fermi level rises through the gap, the defect's charge goes from 0 to −1. (0/−1) is shallow: no deeper state of its hole was found, and a hydrogen-like model with a calculated band mass of 0.67 free-electron masses binds it by roughly 0.092 eV. No positive state was found to be stable in the gap.", "Counting from the valence-band top, the study from r²SCAN+rVV10's energies, in HSE06's gap of 1.6 eV, has (0/−1) shallow, about 0.092 eV from the valence-band top by a hydrogen-like model.", "At a charge of −1, it has 6 S at 2.45 Å, where W had 6 S at 2.41 Å."]}, "run_times": {"this_property": ["Our DFT code, r²SCAN DFPT permittivity and Born charges with their ground state (3 atoms, 338 k-points, further k-points of its own for the field's response): 15 s on 4 vCPUs (AMD EPYC).", "Our DFT code, RPA@r²SCAN dielectric matrix at one q-point with its ground state (3 atoms, 16 k-points, 488 empty bands, 150 eV screening cutoff): 4 s on 4 vCPUs (AMD EPYC).", "Our DFT code, DD-RSH-CAM single point (3 atoms, 432 k-points): 16 s on 16 vCPUs (Intel Xeon).", "Our DFT code, DD-RSH-CAM's screened stand-in single point with band energies (3 atoms, 432 k-points, bands at 2 k-points): 18 s on 16 vCPUs (AMD EPYC).", "Our DFT code, r²SCAN single point, 2 runs (3 atoms): 2 s (196 k-points) and 3 s (722 k-points) on 4 vCPUs (AMD EPYC).", "Our DFT code, r²SCAN single point with band energies, 3 runs (3 atoms): from 3 s (196 k-points, bands at 37 k-points) to 4 s (196 k-points, bands at 151 k-points) on 4 vCPUs (AMD EPYC), summing to 10 s.", "Our DFT code, HSE06 single point with band energies (3 atoms, 432 k-points, bands at 2 k-points): 15 s on 16 vCPUs (AMD EPYC).", "Our DFT code, r²SCAN DFPT Γ-point phonons, permittivity and Born charges with their ground state (3 atoms, 338 k-points, further k-points of its own for the field's response): 11 s on 4 vCPUs (AMD EPYC).", "pydefect, finite-size charge corrections, 9 runs: 2 s each on 4 vCPUs (AMD EPYC), summing to 18 s.", "Its runs, timed or not, include those on the perfect crystal, and the semilocal search for the defect's structures."]}}